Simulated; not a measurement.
{"title": "SH* → S* + H*, at two bonded surface atoms (In–SH and As–H) on InAs(110)", "sort": "decomposition of an adsorbed fragment", "process": "epitaxy on InAs from the vapour, or its doping, pretreatment or contamination", "equation": "SH* → S* + H*", "surface": "InAs(110): unreconstructed, and the face of cleavage rather than the usual one of growth. It is clean but for the reacting site. The site is two bonded surface atoms (In and As), of which the first bears SH and the second H. In the equation, * marks a group on the surface.", "series": [{"series": "decomposition of an adsorbed fragment, as the reaction changes (crystal: InAs; face: (110); cover of the other sites: none; site: two bonded surface atoms; other atom's group: H)", "what_changes": "the reaction", "here": "SH* → S* + H*, at two bonded surface atoms (In–SH and As–H)"}, {"series": "decomposition of an adsorbed fragment, as the crystal changes (reaction: SH* → S* + H*; face: (110); cover of the other sites: none; site: two bonded surface atoms; other atom's group: H)", "what_changes": "the crystal", "here": "InAs, at two bonded surface atoms (In–SH and As–H)"}], "method": {"slab": "The slab has 5 atomic layers, and was built at the bulk's r²SCAN+rVV10 lattice constants. Its lowest layer is held, as is the underside's ending of H. The top's reconstruction and cover were chosen, and weren't tested against others. For this record DFT relaxed all but the 24 held atoms of the slab's 75 (In₃₀As₃₀H₁₄S), in a periodic cell of 12.90 by 12.17 Å at 90° (1.57 nm²) that is 25 Å high.", "dft": "Plane-wave PAW DFT in our DFT code, with a cutoff of 510 eV (around which the plane waves fade out), a 2×2 mesh of k-points shifted from Γ by 0.5 and 0.5 of a step, Gaussian smearing of 0.02 eV and a dipole correction. Structures were converged on r²SCAN+rVV10's own forces, to 0.03 eV/Å unless a doubt says otherwise, by our optimiser, in which a learned potential only chooses the next point. Each energy is then a single point with a search for lower electronic states, magnetic ones included. The values in HSE06-D3(BJ), rev-vdW-DF2, RPBE and ωB97M-V are such single points on r²SCAN+rVV10's structures, and not those methods' own minima or saddles. RPBE has no dispersion term, so can put a state that dispersion binds, as it does a large adsorbed molecule, far too high.", "search": "Paths were searched with the potential PET-MAD (PET-MAD-S 1.6, learned from r²SCAN without spin), with D3(BJ) added. From 15 choices of reacting atoms it relaxed 102 poses with the bonds half made, tried to climb from 16 of them to saddles, and drove the bonds from 10 other starts, and found 21 paths, repeats included. The choices were of these sorts: the group's H moves to a surface As atom that is bonded to its site, and its S atom bonds to a surface As atom that is bonded to its site; the group's H moves to a surface As atom that is bonded to its site, and its S atom bonds to a surface In atom that is two bonds from its site; the group's H moves to a surface As atom that is three or more bonds from its site, and its S atom bonds to a surface As atom that is bonded to its site; the group's H moves to a surface As atom that is three or more bonds from its site, and its S atom bonds to a surface In atom that is two bonds from its site; the group's H moves to a surface In atom that is two bonds from its site, and its S atom bonds to a surface As atom that is bonded to its site. 3 of the lowest paths were then tried in DFT. The record gives one that runs downhill from the gas if there is one, and otherwise the lowest, preferring those without side reactions. Each saddle has a negative curvature in DFT, and was followed down on both sides. A lower path, or another reaction altogether, may exist.", "zero_point_terms": "They are harmonic, from the vibrations of 12 atoms at and around the reacting bonds, with all the others held. Each is for r²SCAN+rVV10's own states, and needn't suit a method whose value is between others.", "warnings": "The optimiser's points go through the program's interface for dynamics, which can warn of a trajectory's energy whenever the search jumps to an unrelated structure. A real change of electronic state at a given structure shows against its single point, and is then listed as a doubt."}, "known_errors": ["This sort of step missed our check against measurements. Against a barrier that we estimated from the measured lifetime of SiH₃ on Si(001) and an assumed prefactor, with zero-point terms added and the lowest of our mechanisms, r²SCAN+rVV10 was 0.34 eV too low (36% of its size). On the same structures the error was 0.34 eV (37%) in HSE06-D3(BJ), 0.53 eV (56%) in rev-vdW-DF2, 0.40 eV (43%) in RPBE.", "In 94 random steps of this kind, a second search with two to four times the tries found a path more than 0.1 eV lower, or one with no barrier, in 6, where barriers averaged 1.0 eV. Six slower ones hadn't ended, and neither search can find a mechanism that wasn't among its routes.", "On our structures, mostly of non-metals, VASP's single points repeated 133 of r²SCAN+rVV10's barriers to 0.008 eV on average (1% of their mean size), and 159 reaction energies to 0.012 eV (1%). A finer k-mesh moved such values by under 0.01 eV on average (under 1%), and by 0.17 eV at most.", "Energies are electronic ones, extrapolated to no smearing, with no zero-point, thermal or entropy terms and no spin–orbit coupling. They hold for this slab and coverage, and the slab's size wasn't varied for this case."], "reacting_bonds": {"site_and_mechanism": "the group's H moves to a surface As atom that is three or more bonds from its site, and its S atom bonds to a surface In atom that is two bonds from its site", "bonds_to_form": ["H75–As10", "S74–In7"], "bonds_to_break": ["S74–H75"]}, "outcome": "Two saddles were found on the path.", "values": [{"quantity": "barrier", "definition": "The energy of saddle 2 less that of the surface before the step. It's the path's largest rise from a minimum to a later saddle.", "eV": {"r²SCAN+rVV10": 0.92, "HSE06-D3(BJ)": 0.99, "rev-vdW-DF2": 0.83, "RPBE": 0.95, "ωB97M-V": 1.22}, "agreement": "The slab's 4 methods with dispersion span 0.39 eV, or 42% of r²SCAN+rVV10's value.", "zero_point_term_to_add_eV": {"r²SCAN+rVV10": -0.04}}, {"quantity": "reverse barrier, out of an earlier well", "definition": "The energy of saddle 1 less that of intermediate 1. It's the largest such rise on the way back from the path's end. In ωB97M-V, another of the path's saddles or minima gives a larger value, which is the one given. Intermediate 1 comes before the step's own change is complete, and from the path's end back to it the largest rise is only 0.01 eV in r²SCAN+rVV10.", "eV": {"r²SCAN+rVV10": 0.04, "HSE06-D3(BJ)": 0.03, "rev-vdW-DF2": 0.04, "RPBE": 0.02, "ωB97M-V": 0.08}, "agreement": "The slab's 4 methods with dispersion span 0.05 eV.", "zero_point_term_to_add_eV": {"r²SCAN+rVV10": -0.01}}, {"quantity": "reaction energy", "definition": "The energy of the path's end less that of the surface before the step. It's negative where the step releases energy. The product is the minimum in which this path ends, and may not be the lowest.", "eV": {"r²SCAN+rVV10": 0.91, "HSE06-D3(BJ)": 0.97, "rev-vdW-DF2": 0.83, "RPBE": 0.94, "ωB97M-V": 1.14}, "agreement": "The slab's 4 methods with dispersion agree on the sign, and span 0.31 eV, or 34% of r²SCAN+rVV10's value. RPBE, without dispersion, has the same sign as r²SCAN+rVV10.", "zero_point_term_to_add_eV": {"r²SCAN+rVV10": -0.02}}, {"quantity": "reaction energy to the lowest product found", "definition": "The same equation's energy, to the lowest product of a separate search over sites and conformers, which a learned potential proposed and DFT relaxed. No path to that product was calculated. This case's series take this value. Its route or site, before it relaxed: the group's H moves to a surface As atom that is bonded to its site, and its S atom bonds to a surface In atom that is two bonds from its site. In it As5 is bonded to H75, In9, In17 and In8; In7 is bonded to S74, As4, As19 and As6; S74 is bonded to In8 and In7; H75 is bonded to As5.", "eV": {"r²SCAN+rVV10": 0.74, "HSE06-D3(BJ)": 0.79, "rev-vdW-DF2": 0.69, "RPBE": 0.81, "ωB97M-V": 0.9}, "agreement": "The slab's 4 methods with dispersion agree on the sign, and span 0.21 eV, or 28% of r²SCAN+rVV10's value. RPBE, without dispersion, has the same sign as r²SCAN+rVV10."}], "rate_constants": {"about": "log₁₀ of rates in s⁻¹ over one saddle at one site, by harmonic transition-state theory. Each takes its method's energies, and r²SCAN+rVV10's quantum vibrations of the atoms that the zero-point terms cover, with those under 50 cm⁻¹ raised to that. The spread is that of the methods with dispersion. It isn't the whole error, since tunnelling, other paths, anharmonic motion and the other atoms' entropy are left out. None is given where a barrier is too low for the theory, or from a molecule that the method binds by under 3kT. They haven't been checked against measurements, and aren't rates of growth or etching.", "tables": [{"of": "From the surface before the step over saddle 2.", "rates": [{"celsius": 400, "log10_per_second": {"r²SCAN+rVV10": 4.8, "HSE06-D3(BJ)": 4.3, "rev-vdW-DF2": 5.4, "RPBE": 4.5, "ωB97M-V": 2.5}, "spread_in_decades": 2.9}, {"celsius": 550, "log10_per_second": {"r²SCAN+rVV10": 6.0, "HSE06-D3(BJ)": 5.5, "rev-vdW-DF2": 6.5, "RPBE": 5.8, "ωB97M-V": 4.1}, "spread_in_decades": 2.4}, {"celsius": 700, "log10_per_second": {"r²SCAN+rVV10": 6.8, "HSE06-D3(BJ)": 6.4, "rev-vdW-DF2": 7.2, "RPBE": 6.6, "ωB97M-V": 5.2}, "spread_in_decades": 2.0}]}, {"of": "Backwards from intermediate 1 over saddle 1. In ωB97M-V another saddle or minimum gives a larger rise, so there the step is probably slower.", "rates": [{"celsius": 400, "log10_per_second": {"r²SCAN+rVV10": null, "HSE06-D3(BJ)": null, "rev-vdW-DF2": 12.2, "RPBE": null, "ωB97M-V": null}}, {"celsius": 550, "log10_per_second": {"r²SCAN+rVV10": null, "HSE06-D3(BJ)": null, "rev-vdW-DF2": 12.3, "RPBE": null, "ωB97M-V": null}}, {"celsius": 700, "log10_per_second": {"r²SCAN+rVV10": null, "HSE06-D3(BJ)": null, "rev-vdW-DF2": 12.3, "RPBE": null, "ωB97M-V": null}}]}]}, "states": {"about": "All of these are r²SCAN+rVV10's, unless a key names another method. An atom's number is its place in the cell, and a bonded neighbour is any atom within about 1.3 times the sum of the covalent radii, which at a saddle can be a mere contact. Energies count from the surface before the step, with any arriving gas far away. An imaginary wavenumber is from DFT's curvature along a direction that the optimiser's model gave, so its size is a lower limit. Stiff vibrations are the harmonic ones above 1300 cm⁻¹, of the atoms around the reacting bonds alone. A slab's gap and edges are those of the whole thin slab at its k-points, surface states and underside included, so they aren't the material's own. Those points omit Γ, so they can overstate even the slab's gap, and serve only to compare states. The dipole is the whole cell's, and is positive where its positive end is on top.", "in_order": [{"state": "the surface before the step", "is": "a minimum", "energy_eV": 0.0, "lengths_Å": {"H75–As10": 5.25, "S74–In7": 5.4, "S74–H75": 1.34}, "stiff_vibrations_per_cm": [2185, 2672], "bonded_neighbours_Å": {"In7": "As6 2.56, As19 2.58, As4 2.63", "As10": "In1 2.60, In2 2.61, In22 2.65", "S74": "H75 1.34, In8 2.44", "H75": "S74 1.34"}, "bader_charges_e": {"In7": 0.76, "As10": -0.64, "S74": -0.45, "H75": -0.04}, "gap_eV": {"r²SCAN+rVV10": 1.83, "HSE06-D3(BJ)": 2.18}, "band_edges_from_the_vacuum_eV": {"r²SCAN+rVV10": {"highest_filled": -5.47, "lowest_empty": -3.64}, "HSE06-D3(BJ)": {"highest_filled": -5.64, "lowest_empty": -3.45}}, "dipole_e_Å": 0.02}, {"state": "the path's start", "is": "a minimum", "energy_eV": -0.02, "lengths_Å": {"H75–As10": 2.85, "S74–In7": 5.5, "S74–H75": 1.35}}, {"state": "saddle 1", "is": "a saddle", "energy_eV": 0.36, "lengths_Å": {"H75–As10": 2.57, "S74–In7": 3.22, "S74–H75": 1.35}, "angles_deg": {"S74–H75–As10": 153, "H75–S74–In7": 111}, "imaginary_wavenumber_per_cm": 59, "stiff_vibrations_per_cm": [2193, 2528], "bonded_neighbours_Å": {"In7": "As19 2.61, As4 2.62, As6 2.65", "As10": "In2 2.60, In1 2.60, In22 2.66", "S74": "H75 1.35, In8 2.56", "H75": "S74 1.35"}, "bader_charges_e": {"In7": 0.84, "As10": -0.69, "S74": -0.53, "H75": 0.01}, "gap_eV": {"r²SCAN+rVV10": 1.75, "HSE06-D3(BJ)": 2.1}, "dipole_e_Å": 0.02}, {"state": "intermediate 1", "is": "a minimum", "energy_eV": 0.32, "lengths_Å": {"H75–As10": 2.47, "S74–In7": 2.74, "S74–H75": 1.36}, "stiff_vibrations_per_cm": [2192, 2402], "bonded_neighbours_Å": {"In7": "As19 2.63, As4 2.64, As6 2.69, S74 2.74", "As10": "In2 2.60, In1 2.60, In22 2.67", "S74": "H75 1.36, In8 2.74, In7 2.74", "H75": "S74 1.36"}, "bader_charges_e": {"In7": 0.9, "As10": -0.71, "S74": -0.55, "H75": 0.04}, "gap_eV": {"r²SCAN+rVV10": 1.75, "HSE06-D3(BJ)": 2.09}, "dipole_e_Å": 0.08}, {"state": "saddle 2", "is": "a saddle", "energy_eV": 0.92, "lengths_Å": {"H75–As10": 1.57, "S74–In7": 2.57, "S74–H75": 2.17}, "angles_deg": {"S74–H75–As10": 161, "H75–S74–In7": 108}, "imaginary_wavenumber_per_cm": 54, "stiff_vibrations_per_cm": [1575, 2200], "bonded_neighbours_Å": {"In7": "S74 2.57, As4 2.64, As19 2.66, As6 2.75", "As10": "H75 1.57, In2 2.63, In1 2.63, In22 2.69", "S74": "In7 2.57, In8 2.57", "H75": "As10 1.57"}, "bader_charges_e": {"In7": 0.94, "As10": -0.51, "S74": -0.89, "H75": -0.03}, "gap_eV": {"r²SCAN+rVV10": 1.63, "HSE06-D3(BJ)": 1.99}, "dipole_e_Å": 0.0}, {"state": "the path's end", "is": "a minimum", "energy_eV": 0.91, "lengths_Å": {"H75–As10": 1.53, "S74–In7": 2.55, "S74–H75": 2.46}, "stiff_vibrations_per_cm": [1972, 2199], "bonded_neighbours_Å": {"In7": "S74 2.55, As4 2.64, As19 2.67, As6 2.75", "As10": "H75 1.53, In2 2.63, In1 2.63, In22 2.69", "S74": "In7 2.55, In8 2.55", "H75": "As10 1.53"}, "bader_charges_e": {"In7": 0.94, "As10": -0.44, "S74": -0.91, "H75": -0.1}, "gap_eV": {"r²SCAN+rVV10": 1.62, "HSE06-D3(BJ)": 1.99}, "dipole_e_Å": -0.02}]}, "structures": {"about": "Positions in Å of the reacting groups and the atoms that hold them, with the vacuum along +z. The slab is periodic in its plane, so two bonded atoms may be printed a cell apart. The minima and saddles are r²SCAN+rVV10's.", "the path's start": "In1 -0.01 11.60 15.55; In2 4.32 11.61 15.57; As4 2.21 4.61 15.84; As6 -2.18 4.21 16.30; In7 -0.19 5.63 15.53; In8 4.58 6.00 16.08; As10 2.15 10.34 16.28; As19 -0.01 7.55 13.82; In22 2.20 9.03 13.97; S74 4.36 7.30 18.12; H75 3.57 8.23 17.55", "saddle 1": "In1 -0.03 11.63 15.54; In2 4.34 11.64 15.53; As4 2.20 4.21 15.61; As6 -2.09 4.34 16.38; In7 0.08 5.75 15.78; In8 4.23 5.91 15.99; As10 2.16 10.43 16.25; As19 0.04 7.54 13.88; In22 2.18 9.09 13.95; S74 2.49 6.86 17.61; H75 2.64 8.20 17.44", "saddle 2": "In1 -0.21 11.64 15.53; In2 4.51 11.64 15.53; As4 2.15 4.18 15.64; As6 -1.99 4.49 16.43; In7 0.28 5.99 16.07; In8 4.03 5.99 16.06; As10 2.15 10.56 15.92; As19 0.02 7.49 13.88; In22 2.15 9.01 13.72; S74 2.15 7.16 17.38; H75 2.15 9.26 16.80", "the path's end": "In1 -0.24 11.69 15.53; In2 4.54 11.69 15.53; As4 2.15 4.14 15.64; As6 -1.99 4.47 16.43; In7 0.29 5.96 16.10; In8 4.01 5.96 16.10; As10 2.15 10.65 15.86; As19 0.02 7.48 13.91; In22 2.15 8.99 13.74; S74 2.15 7.11 17.40; H75 2.15 9.50 16.87"}, "run_times": ["relaxations with the learned potential PET-MAD and D3(BJ) (75 atoms): 40 s on 8 vCPUs (AMD EPYC).", "search for the step's paths with the learned potential PET-MAD and D3(BJ) (75 atoms): 1,455 s on 16 vCPUs (Intel Xeon).", "r²SCAN+rVV10 relaxation in our DFT code, with the learned potential PET-MAD choosing the steps, 4 runs (75 atoms): 84 to 204 s each on 16 vCPUs (AMD EPYC, Intel Xeon).", "r²SCAN+rVV10 single point in our DFT code, with a search for lower electronic states, 9 runs (75 atoms): 173 to 329 s each on 16 vCPUs (AMD EPYC 9755, Intel Xeon, Intel Xeon 6975P-C).", "r²SCAN+rVV10 search for saddles and their ends in our DFT code, with the learned potential PET-MAD choosing the steps (75 atoms): 1,844 s on 16 vCPUs (AMD EPYC).", "rev-vdW-DF2 single point in our DFT code, with a search for lower electronic states, 3 runs (75 atoms): 135 to 267 s each on 16 vCPUs (Intel Xeon, Intel Xeon 6975P-C).", "RPBE single point in our DFT code, with a search for lower electronic states, 3 runs (75 atoms): 108 to 161 s each on 16 vCPUs (AMD EPYC 9755, Intel Xeon, Intel Xeon 6975P-C).", "HSE06-D3(BJ) single point in our DFT code, with a search for lower electronic states, 3 runs (75 atoms): 24 to 27 s each on one H100.", "ωB97M-V single point in our DFT code, with a search for lower electronic states, 3 runs (75 atoms): 73 to 77 s each on one H100.", "rev-vdW-DF2 single points on 3 structures in our DFT code, with a search for lower electronic states (75 atoms): 452 s on 16 vCPUs (Intel Xeon 6975P-C).", "RPBE single points on 3 structures in our DFT code, with a search for lower electronic states (75 atoms): 307 s on 16 vCPUs (Intel Xeon 6975P-C).", "HSE06-D3(BJ) single points on 3 structures in our DFT code, with a search for lower electronic states (75 atoms): 72 s on one H100.", "ωB97M-V single points on 3 structures in our DFT code, with a search for lower electronic states (75 atoms): 212 s on one H100.", "r²SCAN+rVV10 force constants by finite differences in our DFT code, 5 runs (75 atoms): 1,737 to 2,811 s each on 16 vCPUs (Intel Xeon, Intel Xeon 6975P-C).", "search for the lowest product with the learned potential PET-MAD and D3(BJ) (75 atoms): 222 s on 16 vCPUs (AMD EPYC)."]}